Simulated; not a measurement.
{"formula": "CaI2", "space_group": "P-3m1", "property": "the gap's shift by zero-point motion and by warming, and its slope", "method": {"name": "the gap with temperature, starting from the crystal as relaxed in r²SCAN+rVV10", "program": "VASP 6.6.1; our DFT code; the learned potential PET-OMAD", "settings": {"functional": "r2SCAN"}, "run_in": "r²SCAN", "in_general": "Second-order perturbation theory (Allen, Heine and Cardona, non-adiabatic) shifts the ground state's band edges by PBEsol's or r²SCAN's harmonic phonons, corrected for long polar waves. Thermal expansion comes from a learned potential, which relaxes the crystal itself, and its effect from the ground state's method. Anharmonicity, spin–orbit coupling and excitons are omitted. PBE's zero-point shifts mostly lie within 25% of measured ones (Miglio and others, 2020), and slopes are usually too gentle. A run that names no functional takes r²SCAN where the tool allows that for the crystal, and otherwise PBEsol. In our tests on 15 crystals, r²SCAN's zero-point shifts were 40% over measured ones at the median. PBEsol's shifts are ABINIT's or Quantum ESPRESSO 7.5's, with our own pseudopotentials. r²SCAN's are VASP's, from displaced supercells. Our scripts join the sums and work out α, the expansion, supercells' force constants and, outside ABINIT, the longest waves."}, "caution": "Some of these results are doubtful; see the notes after them.", "structure": {"cell": {"a": 4.468, "c": 6.973}, "sites": [["Ca", "1a", 0, 0, 0], ["I", "2d", "1/3", "2/3", 0.2541]], "relaxed_in": "r²SCAN+rVV10", "starting_structure": "a calculated one from the Materials Project"}, "values": {"zero-point_shift_of_the_gap_with_r²SCAN's_phonons_in_meV": null, "shift_of_the_gap_at_300_K_from_the_static_crystal's_with_r²SCAN's_phonons_in_meV": null, "change_of_the_gap_with_temperature_near_300_K_with_r²SCAN's_phonons_in_meV/K": null, "change_of_the_gap_with_temperature_near_300_K_at_a_fixed_lattice_with_r²SCAN's_phonons_in_meV/K": -0.592, "zero-point_shift_of_the_gap_at_a_fixed_lattice_with_r²SCAN's_phonons_in_meV": -123, "shift_of_the_gap_at_300_K_at_a_fixed_lattice_with_r²SCAN's_phonons_in_meV": -245, "band_gap_at_300_K_with_r²SCAN's_phonons_in_eV": null, "Fröhlich_coupling_α_of_the_more_strongly_coupled_carrier_with_r²SCAN's_phonons": 2.4}, "notes_on_the_results": {"notes": ["The gap with temperature, by the non-adiabatic theory of Allen, Heine and Cardona in VASP, with r²SCAN's electrons and harmonic phonons in the ground state's own cell. Between the ground state's band edges this calculation has a gap of 3.94 eV.", "At a fixed lattice, zero-point motion moves the valence edge (at Γ) by +68 meV and the conduction edge (at M) by −55, and so the gap by −123. At 300 K these are +149, −95 and −245 meV.", "For comparison, the long-range field of polar phonons alone would bind a hole by 61 meV (α = 2.4, with ⟨√m⟩² = 0.99 electron masses), and an electron by 54 meV (α = 2.1, with ⟨√m⟩² = 0.93 electron masses). That is Fröhlich's αħω, with ε∞ = 3.6, ε₀ = 5.6 and a mean polar phonon of 26 meV. The Born charges and ε∞ are by perturbation theory in our DFT code, with r²SCAN.", "The phonons' mean energy is 13 meV. The atoms' root mean square displacements along one axis at 0 and 300 K are, in pm: Ca 5.7 and 14.6; I 4.7 and 14.9.", "The thermal expansion is left out, since in the learned potential PET-OMAD, which relaxes the structure in place of DFT, some modes change so steeply with strain that the approximation fails by 300 K, as it does near a soft mode or in a very anharmonic crystal. Taken at face value it gives a mean linear coefficient of 171 × 10⁻⁶/K.", "Without the expansion there are no totals. At a fixed lattice, the gap changes by −0.592 meV/K near 300 K.", "The phonons were calculated in one supercell, of 54 atoms and with one wave vector for its electrons, and interpolated to a mesh of 28×28×16, with a correction for longer polar waves. Halving that mesh moves the shifts at 0 and 300 K by 9 and 8 meV, and the slope by 0.08 meV/K. The sum's broadening, of 20 meV, makes the polar phonons' part of the slope a tenth or two too steep. Spin–orbit coupling is left out, which with I can change an edge and its shift."]}, "run_times": {"this_calculation": ["Our DFT code, r²SCAN single point (3 atoms, 100 k-points): 2 s on 4 vCPUs (AMD EPYC).", "Our DFT code, r²SCAN DFPT permittivity and Born charges with their ground state (3 atoms, 100 k-points, 144-point k-mesh for the field's response in a reduced basis): 79 s on 4 vCPUs (Intel Xeon).", "The learned potential PET-OMAD, relaxation, and quasi-harmonic phonons in supercells (3-atom unit cell): 45 s on 4 vCPUs (AMD EPYC)."]}}